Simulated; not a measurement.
{"formula": "Mg3Bi2", "space_group": "P-3m1", "property": "point defect", "of": {"defect": "interstitial H"}, "method": {"name": "r²SCAN+rVV10 supercell at one k-point, searched from several starting structures in PBEsol, corrected for its size, and set against HSE06's band edges", "program": "VASP 6.6.1, with our DFT code for the band edges and the permittivity, and pydefect 0.10.1 for the correction", "known_error": "Hydrogen's levels were 0.07 eV from measured ones on average in eight semiconductors; formation energies were 0.5 eV off for Schottky and Frenkel pairs, nearly all in halides, and a like calculation of neutral oxygen vacancies was 0.8 eV off."}, "notes": ["Charges from +1 to −1 were calculated, in a supercell of 50 atoms whose images lie 10.9 Å apart. There, at one mean-value k-point, away from Γ, VASP relaxed eleven defect structures with PBEsol, and then, with r²SCAN+rVV10, the best at each charge that the defect held. A relaxation stops, often at its first step in the second functional, once it is predicted to gain under 4 meV more in the first or 8 meV in the second, and that gain is counted. One that runs out of steps may have up to 50 meV left. The size correction (after Kumagai and Oba) uses a static permittivity of 27 to 31 by axis, from our DFT code's perturbation theory with r²SCAN. That functional gives this crystal a direct gap of only 0.47 eV, so the permittivity is a rough one, from a coarse k-mesh that avoids the points of high symmetry.", "H₂ is taken as no richer than at 1000 K and 1 bar, and all else is at 0 K.", "Only its likeliest places were calculated, so a lower one may have been missed. Only the nearest neighbours are listed, so longer bonds may be left out.", "The remaining notes are on the crystal's structure and ground state.", "Without spin–orbit coupling, the gap in r²SCAN+rVV10 of a compound of Pb, Bi or Po can be far wider than the real one, as it is in PbTe and Bi₂Te₃.", "With spin–orbit coupling a gap in r²SCAN+rVV10 is usually too narrow, so it needn't be nearer the real one than the gap without."], "caution": "Some of these results are doubtful; see the notes after them.", "values": {"host_band_gap_eV": 0.24, "stable_charges": [0, -1], "transition_levels": [{"charges": "0/-1", "above_valence_band_eV": 0.0, "below_conduction_band_eV": 0.24, "kind": "shallow acceptor"}], "formation_energy_with_fermi_level_at_valence_band_top_eV": {"+1": 1.63, "0": 1.63, "-1": 1.63}, "formation_energy_with_fermi_level_in_mid_gap_eV": 1.51, "growth_for_these_energies": {"favours_the_defect": "most", "chemical_potentials_from_elements_at_0_K_eV": {"H": -0.71}, "in_equilibrium_with": ["H₂ gas at 1000 K and 1 bar"]}}, "structure": {"cell": {"a": 4.647, "c": 7.373}, "sites": [["Mg", "1a", 0, 0, 0], ["Mg", "2d", "1/3", "2/3", 0.3711], ["Bi", "2d", "1/3", "2/3", 0.7773]], "relaxed_in": "r²SCAN+rVV10", "starting_structure": "a calculated one from the Materials Project"}, "ground_state": {"method": "r²SCAN+rVV10", "program": "our DFT code", "energy_above_hull_meV_per_atom": 0, "magnetic_order": "none"}, "notes_on_the_results": {"notes": ["Aligned by the mean electrostatic potential, HSE06's valence-band top lies 0.14 eV below r²SCAN+rVV10's, and its conduction-band bottom 0.08 eV below r²SCAN+rVV10's, whose gap is 0.19 eV with the supercell's settings. Spin–orbit coupling is left out, and may narrow that gap by up to about 1 eV. Unless it is said below, a deep level stays put while those edges move, so its depth changes by that edge's shift.", "The level (0/−1) is shallow: no deeper state of its hole was found by a search that began in PBEsol, and a hydrogen-like model with a calculated band mass of 0.2 free-electron masses binds it by under 0.01 eV. No positive state was found to be stable in the gap (though +1 misses by only 0.01 eV).", "At a charge of −1, it has 3 Mg at 2.04 to 2.08 Å.", "At a charge of +1 it or the atoms near it can rearrange, but the best such structure that was found misses being stable by 0.01 eV where it comes nearest: it has 1 Bi at 1.97 Å and 2 Mg at 2.00 Å.", "At a charge of −1 at least one starting structure didn't settle, or rearranged the whole cell, and is left out.", "The remaining notes are on the crystal's structure and ground state.", "Spin–orbit coupling takes the ground state's density of states at the Fermi level from 0.00 to 0.03 per eV per atom."]}, "run_times": {"this_property": ["Our DFT code, r²SCAN single point, 2 runs (5 atoms): 4 s (75 k-points) and 11 s (320 k-points) on 4 vCPUs (Intel Xeon).", "Our DFT code, r²SCAN single point with band energies, 4 runs (5 atoms, 240 k-points): from 4 s (bands at 4 k-points) to 10 s (bands at 118 k-points) on 4 vCPUs, summing to 24 s.", "Our DFT code, HSE06 single point with band energies, 4 runs (5 atoms, 144 k-points): from 16 s (bands at 2 k-points) to 49 s (bands at 4 k-points) on 16 vCPUs, summing to 2.3 min.", "Our DFT code, r²SCAN single point with band energies (5 atoms, 196 k-points, bands at 4 k-points): 6 s on 4 vCPUs (Intel Xeon).", "Our DFT code, r²SCAN DFPT permittivity and Born charges with their ground state (5 atoms, 75 k-points): 2.3 min on 4 vCPUs (Intel Xeon).", "Our DFT code, r²SCAN DFPT Γ-point phonons with their ground state (5 atoms, 75 k-points): 4.1 min on 4 vCPUs (Intel Xeon).", "pydefect, finite-size charge corrections, 11 runs: 2 to 3 s each on 4 vCPUs (AMD EPYC), summing to 24 s.", "Its runs, timed or not, include those on the perfect crystal, and any on an element, but not those behind its hull of competing phases."]}}